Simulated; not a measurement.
{"formula": "Ni2TaGa", "space_group": "Fm-3m", "property": "phonon-limited electrical resistivity", "method": {"name": "An attempt at harmonic phonons and their coupling to the electrons by linear response in PBEsol, with spin–orbit coupling", "program": "dft", "known_error": "In our tests on 16 heavy metals it gave 0.6 to 1.3 times the measured resistivities, and typically 0.85 times."}, "notes": ["The second relaxation has no spin–orbit coupling.", "It's in PBEsol since we don't run r²SCAN's linear response with spin–orbit coupling.", "The remaining notes are on the crystal's structure and ground state.", "A real form can lie above another if it is made at high pressure or temperature. DFT can also misrank two forms, as r²SCAN puts rutile above anatase, and hcp Co above bcc."], "values": {"resistivity_300K_microohm_cm": null}, "structure": {"cell": {"a": 5.922}, "sites": [["Ni", "8c", 0.25, 0.25, 0.25], ["Ta", "4a", 0, 0, 0], ["Ga", "4b", 0.5, 0.5, 0.5]], "relaxed_in": "r²SCAN", "starting_structure": "a measured one from the Crystallography Open Database"}, "ground_state": {"method": "r²SCAN", "program": "dft", "energy_above_hull_meV_per_atom": 37, "magnetic_order": "none"}, "notes_on_the_results": {"notes": ["No value is given. In PBEsol it has an imaginary harmonic phonon, of 3.5i meV at q = (0.67, 0.67, 0) in the reciprocal axes of the cell that is given. The crystal may distort, or be held by its atoms' own motion, or the functional may be wrong. A mode this small can also come from too few k-points. In that phonon, Ni has 76% of the atoms' mean square displacement, Ga 13% and Ta 11%. Of the mean square motion between Ni and its nearest neighbours (Ta and Ga), 6% is along the bonds and the rest across them. For the linear response, the crystal was first relaxed again in PBEsol, where its volume is 0.8% smaller.", "The remaining notes are on the crystal's structure and ground state.", "The crystal lies 37 meV per atom above another structure of this formula, one from Alexandria in space group P6_3/mmc."]}, "run_times": {"this_property": ["PBEsol single point (4 atoms, 6×6×6 k-mesh): 4 s on 4 vCPUs (AMD EPYC).", "PBEsol relaxation, 2 runs (4 atoms, 4 steps): 7 s (9×9×9 k-mesh) and 11 s (16×16×16 k-mesh) on 4 vCPUs (AMD EPYC).", "PBEsol+SOC DFPT electron–phonon coupling with its ground state, Boltzmann resistivity and Eliashberg equations, stopped early after an imaginary phonon (4 atoms, 9×9×9 k-mesh, 3×3×3 q-mesh): 73 s on 60 vCPUs (Intel Xeon).", "Together these used 74 vCPU-minutes."]}}